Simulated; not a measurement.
{"formula": "Sc2CHF", "space_group": "P3m1", "property": "band gap", "method": {"name": "HSE06, without phonons or spin–orbit coupling, but for the values that name the coupling", "program": "dft", "known_error": "In our tests on 150 semiconductors to which it gave 1 to 4 eV, HSE06 missed the measured gap by 0.3 eV on average, and was up to about 1 eV too narrow in ionic ones."}, "structure": {"cell": {"a": 3.345, "c": 5.93}, "sites": [["Sc", "1a", 0, 0, 0], ["Sc", "1b", "1/3", "2/3", 0.4206], ["C", "1c", "2/3", "1/3", 0.2035], ["H", "1a", 0, 0, 0.5545], ["F", "1b", "1/3", "2/3", 0.8056]], "relaxed_in": "r²SCAN", "starting_structure": "a calculated one from the Open Quantum Materials Database"}, "values": {"band_gap_eV": 1.94, "gap_type": "indirect", "valence_top_at": "A", "conduction_bottom_at": "L", "least_direct_gap_eV": 2.31, "least_direct_gap_at": "L", "band_gap_with_spin_orbit_eV": 1.94}, "ground_state": {"method": "r²SCAN", "program": "dft", "energy_above_hull_meV_per_atom": 25, "band_gap_eV": 1.33, "magnetic_order": "none"}, "notes_on_the_results": {"notes": ["Spin–orbit coupling doesn't change the gap in r²SCAN on this structure, and so is taken not to change HSE06's."]}, "run_times": {"this_property": ["HSE06 single point with band energies (5 atoms, 288 k-points, bands at 3 k-points): 11 s on 16 vCPUs (Intel Xeon).", "r²SCAN+SOC single point with band energies (5 atoms, 196 k-points, with a search for the band edges over many further k-points): 18 s on 4 vCPUs (Intel Xeon).", "Together these used 4.1 vCPU-minutes.", "Of these, the runs added for a study of the band edges with spin–orbit coupling (methods run: r²SCAN+SOC) used 72 vCPU-seconds.", "A calculation may also rest on runs that weren't added for it."]}}